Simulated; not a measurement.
{"formula": "BaAg3Si", "space_group": "I4mm", "property": "orbital make-up of the electronic states", "method": {"name": "r²SCAN, with Löwdin's projections of the states", "program": "our DFT code", "known_error": "In our tests on 61 crystals, our DFT code and VASP agreed within 0.05 eV on a centre and 1 point on a share nine times in ten, but another choice of orbitals often changes a share by 10 to 60% of itself, and typically moves a centre by 0.1 eV, or by 0.3 for an early metal's d and 0.7 for a metal's p."}, "notes": ["Our DFT code projects the states on free atoms' orbitals, made orthogonal by Löwdin's method, and our own script averages over energy, so counts and shares are approximate.", "A shell's centre is the mean energy of the middle 80% of its filled states, over all its element's atoms, and its marks are the means around their 10% and 90% points. Its count includes its share of the bonds, so a formally empty shell has one too.", "Energies are from the Fermi level, and states are counted down to −12 eV, or −17 for Ba 5p and Si 3p. A shell may have gaps between its marks, so its centre is a mean and needn't be a level. Weight in a distant band can pull a mark far out, and the centre too.", "Densities of states are of both spins, and are converged to about 5%, except beside narrow peaks and in dips. Those at the Fermi level are averaged over about 0.1 eV, so beside a steep edge they take in its tail.", "The rest of the states lies in shells that aren't named, such as most elements' outer s, or in no orbital, as between the atoms. Most metals' empty p shells aren't projected on, so their neighbours' counts and shares take in part of that weight.", "The empty d shell of Ba is projected on for the shares, and not for the counts.", "The d shell of Ba is wide enough to take in part of the neighbours' states, so its weight at the Fermi level can be too high.", "These states are calculated without spin–orbit coupling, which would split Ba 5p."], "caution": "The crystal's structure or ground state is in some doubt; see the notes after the results.", "values": {"filled_shells": {"Ba 5p": {"electrons_per_atom": 6.0, "centre_eV": -13.73, "lower_mark_eV": -13.8, "upper_mark_eV": -13.4}, "Ag 4d": {"electrons_per_atom": 9.8, "centre_eV": -4.98, "lower_mark_eV": -5.7, "upper_mark_eV": -4.0}, "Si 3p": {"electrons_per_atom": 3.7, "centre_eV": -2.43, "lower_mark_eV": -5.7, "upper_mark_eV": -0.4}}, "states_at_the_fermi_level_per_eV_per_atom": 0.34, "mean_states_per_eV_per_atom_in_ranges_from_the_fermi_level": {"−1.5 to 0 eV": 0.37, "−0.3 to 0 eV": 0.53, "0 to 0.3 eV": 0.23, "0 to 1.5 eV": 0.38}, "shares_at_the_fermi_level_percent": {"Ba 5d": 28, "Si 3p": 27, "Ag 4d": 9, "the rest": 36}, "states_at_the_fermi_level_per_eV_per_atom_of_its_element": {"Ba 5d": 0.48, "Ag 4d": 0.05, "Si 3p": 0.46}}, "structure": {"cell": {"a": 4.769, "c": 10.194}, "sites": [["Ba", "2a", 0, 0, 0], ["Ag", "2a", 0, 0, 0.3948], ["Ag", "4b", 0, 0.5, 0.2376], ["Si", "2a", 0, 0, 0.6475]], "relaxed_in": "r²SCAN", "starting_structure": "a calculated one from the Alexandria database"}, "ground_state": {"method": "r²SCAN", "program": "our DFT code", "energy_above_hull_meV_per_atom": 55, "magnetic_order": "none"}, "notes_on_the_results": {"notes": ["Within 1.5 eV of the Fermi level the density of states, per eV and atom and averaged over about 0.1 eV, is highest (0.58) at −0.20 eV. It stays above half of that from −2.33 to +0.08 eV, which reaches beyond those 1.5 eV. Within 1.5 eV of the Fermi level it is lowest (0.18) at +0.25 eV.", "The remaining notes are on the crystal's structure and ground state.", "Another structure of this formula, one from OQMD in space group P4/nmm, lies 15 meV per atom below the crystal."]}, "run_times": {"this_property": ["Our DFT code, r²SCAN single point with density of states, 2 runs (5 atoms, 8×8×8 k-mesh, 15×15×15 k-mesh for the density of states): 46 to 50 s each on 4 vCPUs (AMD EPYC).", "Of these, the runs added for the analysis of the shells (methods run: r²SCAN) used 3.1 vCPU-minutes.", "Of these, the runs added for the analysis of the Fermi level (methods run: r²SCAN) used 3.3 vCPU-minutes.", "A calculation may also rest on runs that weren't added for it."]}}